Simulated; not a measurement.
{"formula": "Fe2TiO5", "space_group": "C2/c", "property": "surface energy and band edges", "of": {"face": "(0 0 1)", "terminations": ["O, with Ti at 0.33 Å beneath it as cut", "O, with Fe at 0.51 Å beneath it as cut"]}, "method": {"name": "r²SCAN+U (U = 2.5 eV on Fe and 1.4 eV on Ti) on a slab", "program": "dft", "known_error": "Magnets with a gap are untested, and on ten faces of other crystals ionisation energies were on average 0.8 eV too low in r²SCAN and 0.4 eV off in HSE06, and up to 1.7 and 1.1 too low. No slab in those tests had a U."}, "notes": ["The slab was started in the crystal's magnetic order, and no other was tried at the face.", "The moments are sizes, for each element's outermost atoms, however deep those lie. Each is within a sphere whose radius is about 0.4 of its atom's shortest bond, so a change in that bond at the face changes the value by that alone.", "The cut breaks 11.8 Fe–O (2.00 to 2.26 Å) and 7.8 Ti–O (1.95 to 2.00 Å) bonds per nm², for the two new faces together.", "The slab's two sides differ, so its energy and stress are their means, and any pair of numbers is in the order of the terminations.", "With a U, the d or f electrons at a face may have several states, and no other was sought.", "The slab is bare and stoichiometric. A learned potential (PET-OMat) chose its cut and starting positions, from which r²SCAN+U relaxed it, with its middle held. A reconstruction may have been missed.", "The remaining notes are on the crystal's structure and ground state.", "A real form can lie above another if it is made at high pressure or temperature. DFT can also misrank two forms, as r²SCAN puts rutile above anatase, and hcp Co above bcc.", "In our tests on oxides, the gap in r²SCAN with a U missed measured ones by 0.5 eV on average, and was about as often too wide as too narrow.", "r²SCAN+U can choose the wrong magnetic order, or give one to a crystal that really has none."], "values": {"mean_surface_energy_J_per_m2": 1.37, "ionisation_energy_eV": [7.03, 7.15], "electron_affinity_eV": [4.54, 4.66], "mean_tensile_surface_stress_averaged_over_directions_N_per_m": -0.1, "outer_atoms_move_out_from_slab_middle_A": [{"O": 0.04}, {"O": 0.07}], "moment_within_spheres_of_topmost_atoms_μB": [{"Fe": 3.85}, {"Fe": 3.67}], "their_moment_within_spheres_in_the_crystal_μB": [{"Fe": 3.84}, {"Fe": 3.84}]}, "structure": {"cell": {"a": 10.143, "b": 5.028, "c": 7.053, "beta": 111.07}, "sites": [["Fe", "8f", 0.1353, 0.4954, 0.2282], ["Ti", "4a", 0, 0, 0], ["O", "4e", 0, 0.8135, 0.25], ["O", "8f", 0.0823, 0.3333, 0.4505], ["O", "8f", 0.1849, 0.1523, 0.1503]], "relaxed_in": "r²SCAN+U (U = 2.5 eV on Fe and 1.4 eV on Ti)", "starting_structure": "a calculated one from the Materials Project", "slab": {"atoms": 96, "thickness_A": 19.7, "surface_cell": {"a": 5.03, "b": 10.14, "gamma": 90.0}}}, "ground_state": {"method": "r²SCAN+U", "program": "dft", "energy_above_hull_meV_per_atom": 32, "magnetic_order": "antiferromagnetic"}, "notes_on_the_results": {"notes": ["A calculation of the band edges in HSE06 failed.", "The remaining notes are on the crystal's structure and ground state.", "Another structure of this formula, one from the Materials Project in space group Cmc2_1, lies 13 meV per atom below the crystal."]}, "run_times": {"this_property": ["The learned potential PET-OMat, first guess at the structure, which DFT may not use (32 atoms): 7 s on 4 vCPUs (Intel Xeon).", "The learned potential PET-OMat, screening and relaxations of candidate slabs, 4 runs: from 67 s (at most 96 atoms, 1 face) to 17 min (at most 200 atoms, 7 faces) on 16 vCPUs (AMD EPYC), summing to 27 min.", "r²SCAN+U relaxation in a fixed cell, 6 runs (spin-polarised, cell with vacuum): from 71 s (64 atoms, 12 k-points, 6 steps) to 6.4 min (192 atoms, 4 k-points, 5 steps) on 16 vCPUs (AMD EPYC), summing to 20 min.", "r²SCAN+U single point, 13 runs (spin-polarised): from 14 s (32 atoms, 36 k-points) to 5.0 min (192 atoms, 4 k-points, cell with vacuum) on 16 vCPUs (AMD EPYC), summing to 19 min.", "r²SCAN+U single point with band energies, 4 runs (spin-polarised): from 12 s (32 atoms, 24 k-points, bands at 1 k-point) to 9.9 min (192 atoms, 4 k-points, bands at 14 k-points, cell with vacuum) on 16 vCPUs (AMD EPYC), summing to 18 min.", "HSE06 single point with band energies (32 atoms, 24 k-points, bands at 4 k-points, spin-polarised): 1.7 min on 16 vCPUs (AMD EPYC).", "HSE06 single point (128 atoms, 4 k-points, spin-polarised, cell with vacuum): 5.4 h on 32 vCPUs (Intel Xeon).", "HSE06 single point (64 atoms, 6 k-points, spin-polarised, cell with vacuum): 58 min on 16 vCPUs (AMD EPYC).", "HSE06 single point, unfinished (64 atoms, 6 k-points, spin-polarised, cell with vacuum): 5.0 h on 16 vCPUs (AMD EPYC).", "Together these used 292 vCPU-hours.", "These runs were for 3 cuts of its faces together."]}}